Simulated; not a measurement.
{"formula": "B4C", "space_group": "Cm", "property": "relaxed structure and ground state", "method": {"name": "MS2", "program": "VASP 6.6.1", "in_general": "The crystal is relaxed with density functional theory in VASP, a plane-wave PAW code, using MS2, a meta-GGA functional, with spin. DFT starts from a learned potential's guess (PET-MAD or PET-OMat) where that lies near the starting structure, and from the starting structure too where the guess goes far. A few collinear magnetic orders are tried wherever a moment survives, and the relaxation keeps the starting symmetry unless such an order lowers it. All this is at 0 K, for perfectly ordered crystals, without zero-point energy, spin–orbit coupling, a Hubbard U or long-range dispersion forces. VASP gives the energies, forces and stresses, and our own optimiser moves the atoms and the cell, with the stress corrected for the finite cutoff. In our tests, runs on one structure settled in states up to 0.17 eV per atom apart, and volumes were up to 8% too small.", "caveats": ["Real boron carbide has mostly B₁₁C icosahedra and C–B–C chains, and is rhombohedral because the C takes different places in different icosahedra. In this ordered monoclinic model it always takes the same."]}, "structure": {"cell": {"a": 8.746, "b": 5.578, "c": 5.034, "beta": 118.91}, "sites": [["B", "2a", 0, 0, 0], ["B", "2a", 0.1847, 0, 0.6565], ["B", "2a", 0.3826, 0, 0.6306], ["B", "2a", 0.6938, 0, 0.8091], ["B", "4b", 0.024, 0.1627, 0.3235], ["B", "4b", 0.1319, 0.2567, 0.1191], ["B", "4b", 0.2506, 0.2542, 0.5133], ["B", "4b", 0.3561, 0.1613, 0.3041], ["C", "2a", 0.196, 0, 0.9934], ["C", "2a", 0.5721, 0, 0.9231], ["C", "2a", 0.8172, 0, 0.7009]], "relaxed_in": "MS2", "starting_structure": "a calculated one from the Materials Project", "before_relaxation": {"space_group": "Cm", "cell": {"a": 8.755, "b": 5.594, "c": 5.046, "beta": 118.8}, "sites": [["B", "2a", 0, 0, 0], ["B", "2a", 0.1852, 0, 0.6566], ["B", "2a", 0.3833, 0, 0.631], ["B", "2a", 0.6939, 0, 0.8082], ["B", "4b", 0.0248, 0.1625, 0.3239], ["B", "4b", 0.1327, 0.2569, 0.1184], ["B", "4b", 0.2509, 0.2544, 0.5141], ["B", "4b", 0.3566, 0.161, 0.3039], ["C", "2a", 0.1964, 0, 0.9943], ["C", "2a", 0.5729, 0, 0.9228], ["C", "2a", 0.8176, 0, 0.7012]]}}, "values": {"volume_Å3_per_atom": 7.17, "density_g_per_cm3": 2.56, "formation_energy_eV_per_atom": -0.116, "band_gap_eV": 3.26, "least_direct_gap_eV": 3.66, "magnetic_order": "none"}, "notes_on_the_results": {"notes": ["Relaxed B₄C: space group Cm, 15 atoms in the primitive cell, 7.17 Å³ per atom, 2.56 g/cm³", "Neighbours: B1 and B6 have 2 C at 1.58 to 1.76 Å and 4 B at 1.74 to 1.80 Å. B2, B3 and B7 have 1 C at 1.60 to 1.65 Å and 5 B at 1.74 to 1.83 Å. B4 has 2 C at 1.43 Å (179° apart). B5 has 6 B at 1.73 to 1.83 Å. B8 has 5 B at 1.73 to 1.80 Å and 1 C at 1.76 Å. C1 has 6 B (1 at 1.65, 1 at 1.73 and 4 at 1.76 Å). C2 and C3 have 4 B at 1.43 to 1.61 Å.", "Formation energy: −0.116 eV per atom, from α-rhombohedral B (space group R-3m) and graphite (space group P6_3/mmc).", "Magnetism: no moments survive from a start with parallel spins.", "Band gap (MS2): 3.26 eV, indirect, from the zone-boundary point k = (1, 0, 0) to the zone-boundary point k = (1, 0, −0.5). The least direct gap is 3.66 eV, at the zone-boundary point k = (1, 0, 0). Here k is in the reciprocal axes of the conventional cell."]}, "run_times": {"this_calculation": ["The learned potential PET-MAD, first guess at the structure, which DFT may not use (15 atoms): 10 s on 4 vCPUs (AMD EPYC).", "VASP, MS2 single point, 2 runs (15 atoms): 67 s (48 k-points, spin-polarised, light settings) and 83 s (189 k-points) on 4 vCPUs (Intel Xeon).", "The learned potential PET-OMat, finite-difference Hessian to precondition DFT's relaxation (15 atoms): 10 s on 4 vCPUs (AMD EPYC).", "VASP, MS2 relaxation (15 atoms, 48 k-points, 4 steps): 2.7 min on 4 vCPUs (Intel Xeon).", "VASP, MS2 single point with band energies (15 atoms, 80 k-points, bands at 174 k-points): 5.2 min on 4 vCPUs (Intel Xeon).", "Together these used 43 vCPU-minutes."]}}